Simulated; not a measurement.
{"formula": "C4H12AgNS5", "space_group": "Cc", "property": "relaxed structure and formation energy", "method": {"name": "r²SCAN+rVV10", "program": "dft", "known_error": "On molecular and organic crystals with hydrogen in our tests, none with a Hubbard U, it put 14 formation energies 0.1 eV per atom below their measured enthalpies, and made volumes 5% too small, on average. Its competing phases and elements may have used any of our builds. Put on one zero, their energies agreed within 0.13 meV per atom in nine of ten, but about one magnetic run in fifty ended in another state."}, "notes": ["A learned potential took the relaxation's first steps, and DFT finished it. No distortion of lower symmetry was looked for, except any that an order of spins or orbitals brings, so the crystal may be unstable against one.", "The hull is built from a list of measured and predicted phases of these elements, in the same method. Most of those were relaxed by a learned potential and then loosely by DFT, which in a few left the potential's cell as it was.", "In our tests the cohesive energies of 22 transition metals missed by 0.4 eV per atom on average, and a compound carries its elements' errors in proportion.", "The formation energy leaves out zero-point energy, which matters with so much hydrogen.", "An organic compound can lie far above the hull and still keep, since its bonds change only over high barriers.", "The groups are judged by their atoms' distances, and leave out bonds to metals.", "A label such as C1 counts that element's sites, in the structure's order.", "The formation energy is relative to fcc Ag, graphite, N₂ molecules, H₂ molecules and orthorhombic S₈.", "Our list of phases has no other structure of this formula, so none was compared.", "r²SCAN+rVV10 puts Cu's and Ag's filled d levels too high, so such a compound's gap is typically 0.6 to 1.1 eV too narrow, and can close."], "values": {"formation_energy_eV_per_atom": -0.132, "energy_above_hull_meV_per_atom": 89, "cohesive_energy_eV_per_atom": 3.71, "band_gap_eV": 1.97, "gap_is_direct": true, "least_direct_gap_eV": 1.97, "density_g_per_cm3": 2.02, "volume_Å3_per_atom": 12.23, "magnetic_order": "none", "covalent_groups_of_non_metals_per_formula_unit": {"C4H12N": 1, "S5": 1}, "dimensions_of_bonding": 1, "is_polar": true, "nearest_neighbours_Å": {"C–H": 1.09, "C–N": 1.49, "S–S": 2.05, "Ag–S": 2.52}, "neighbours": {"Ag": "4 S at 2.52 to 2.64 Å [AgS₄, with angles of 97 to 119°]", "C1, C2, C3 and C4": "3 H at 1.09 Å and 1 N at 1.49 Å", "N": "4 C at 1.49 Å", "H1, H2, H3, H4, H5, H6, H7, H8, H9, H10, H11 and H12": "1 C at 1.09 Å", "S1": "1 S at 2.05 Å and 1 Ag at 2.56 Å (S–S–Ag 101°)", "S2 and S5": "2 S at 2.06 to 2.08 Å (108° apart)", "S3": "2 S at 2.05 and 2.08 Å (112° apart) and 1 Ag at 2.64 Å", "S4": "1 S at 2.07 Å and 2 Ag at 2.52 and 2.54 Å"}, "shortest_distances_of_other_pairs_Å": {"Ag–Ag": 3.6}, "lowest_mixture_of_other_formulas": [{"formula": "CH4", "space_group": "I-43m", "share_of_atoms": 0.435, "formation_energy_eV_per_atom": -0.258, "structure_is_from": "the Materials Project"}, {"formula": "(NH4)2S5", "space_group": "P2_1/c", "share_of_atoms": 0.326, "formation_energy_eV_per_atom": -0.3, "structure_is_from": "the Materials Project"}, {"formula": "AgS2", "space_group": "Pa-3", "share_of_atoms": 0.13, "formation_energy_eV_per_atom": -0.093, "structure_is_by_analogy": true}, {"formula": "C", "share_of_atoms": 0.087}, {"formula": "S", "share_of_atoms": 0.022}], "energy_above_that_mixture_meV_per_atom": 89}, "structure": {"cell": {"a": 10.742, "b": 18.007, "c": 7.054, "beta": 124.45}, "sites": [["Ag", "4a", -0.0143, 0.0195, -0.0062], ["C", "4a", 0.0168, 0.3137, 0.0342], ["C", "4a", 0.0463, 0.3159, 0.7156], ["C", "4a", 0.0718, 0.4304, 0.9204], ["C", "4a", 0.2645, 0.3338, 0.1085], ["N", "4a", 0.0997, 0.3487, 0.9444], ["H", "4a", 0.0375, 0.2541, 0.0479], ["H", "4a", 0.06, 0.3373, 0.203], ["H", "4a", 0.0665, 0.2563, 0.738], ["H", "4a", 0.1166, 0.4531, 0.0905], ["H", "4a", 0.1107, 0.3413, 0.6565], ["H", "4a", 0.1319, 0.4542, 0.8517], ["H", "4a", 0.2807, 0.2739, 0.1137], ["H", "4a", 0.3005, 0.355, 0.2769], ["H", "4a", 0.3253, 0.3616, 0.0474], ["H", "4a", 0.3971, 0.174, 0.4148], ["H", "4a", 0.4264, 0.172, 0.0975], ["H", "4a", 0.4505, 0.0603, 0.3049], ["S", "4a", 0.1546, 0.1195, 0.9929], ["S", "4a", 0.178, 0.1482, 0.5345], ["S", "4a", 0.2043, 0.0729, 0.7775], ["S", "4a", 0.3445, 0.4311, 0.6547], ["S", "4a", 0.4501, 0.3314, 0.8072]], "relaxed_in": "r²SCAN+rVV10", "before_relaxation": {"source": "a calculated one from the Materials Project", "space_group": "Cc", "cell": {"a": 11.045, "b": 18.636, "c": 7.22, "beta": 122.99}, "sites": [["Ag", "4a", 0, 0.022, 0], ["C", "4a", 0.0115, 0.3187, 0.0314], ["C", "4a", 0.0485, 0.3211, 0.7253], ["C", "4a", 0.0735, 0.4316, 0.9275], ["C", "4a", 0.2554, 0.3362, 0.1081], ["N", "4a", 0.0974, 0.3519, 0.9486], ["H", "4a", 0.0294, 0.2607, 0.0455], ["H", "4a", 0.0481, 0.3414, 0.194], ["H", "4a", 0.0665, 0.263, 0.7419], ["H", "4a", 0.1102, 0.4536, 0.0905], ["H", "4a", 0.1123, 0.3461, 0.6678], ["H", "4a", 0.1373, 0.4549, 0.8676], ["H", "4a", 0.2701, 0.2778, 0.1192], ["H", "4a", 0.2904, 0.3588, 0.2704], ["H", "4a", 0.3167, 0.3604, 0.0457], ["H", "4a", 0.3969, 0.1688, 0.4134], ["H", "4a", 0.4335, 0.1665, 0.1117], ["H", "4a", 0.4579, 0.0581, 0.3107], ["S", "4a", 0.1549, 0.1205, 0.9805], ["S", "4a", 0.1717, 0.1498, 0.5275], ["S", "4a", 0.2051, 0.077, 0.7686], ["S", "4a", 0.3611, 0.4337, 0.6696], ["S", "4a", 0.4522, 0.3358, 0.8145]]}}, "notes_on_the_results": {"notes": ["Through its 4 S, Ag shares corners with 2 Ag (Ag–S–Ag 91°). That count leaves out C and N.", "The strongest bonds, judged by their lengths, form chains and separate C₄H₁₂N groups, and the shortest contact between those is H–H at 2.42 Å. That joins two of one kind of part, and not parts of different kinds. Between atoms other than H it is C–S at 3.47 Å.", "The relaxed crystal is itself among the listed phases, one from the Materials Project, and the Materials Project or the COD lists a sample in its space group.", "No moments survive from a start with parallel spins.", "The band gap is direct, at Γ. The valence bands are as high at the zone-boundary point k = (0.5, 0.5, 0), to within 0.01 eV. Here k is in the reciprocal axes of the conventional cell."]}, "run_times": {"relaxation_and_ground_state": ["The learned potential PET-MAD, first guess at the structure, which DFT may not use (46 atoms): 33 s on 4 vCPUs (AMD EPYC).", "r²SCAN+rVV10 single point (46 atoms, 16 k-points, spin-polarised): 16 s on 16 vCPUs (AMD EPYC).", "r²SCAN+rVV10 relaxation, 2 runs (46 atoms): 27 s (72 k-points, 2 steps) and 38 s (16 k-points, 11 steps) on 16 vCPUs (AMD EPYC).", "r²SCAN+rVV10 single point with band energies, 2 runs (46 atoms, 24 k-points): 19 s (bands at 23 k-points) and 32 s (bands at 61 k-points) on 16 vCPUs (AMD EPYC).", "Together these used 37 vCPU-minutes."]}}